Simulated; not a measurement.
{"material": "amorphous SiO₂/largely crystalline HfO₂ with an oxide layer of 75% Ga and 25% Be", "family": "dipole layers between amorphous silica and largely crystalline hafnia", "design": {"dopant": "Be", "codopant": "Ga", "share": 75}, "added_cations_1e14_per_cm2": {"Be": 1.81, "Ga": 5.44}, "method": "Learned potentials made this structure. NEP89 quenched the two films, and PET-MAD relaxed them, and then, with every mass set to 25 u, melted the middle of the stack at 5000 K, held it at 3200 K for 4.5 ps, cooled it to 1400 K in 9 ps and then to 100 K, and relaxed it. r²SCAN at 500 eV (PAW, Γ point, dipole correction) then relaxed it for up to 12 steps, towards 0.12 eV/Å. Atoms tagged 0 stayed where the potentials put them, and those tagged 2 moved as one body. The undoped stacks' and crystalline oxides' values were calculated beforehand in the DFT code, with the same PAW files. A threshold shift is the vacuum step of a blank, which is the same stack with a layer of HfO₂, less this stack's.", "check_against_measurements": "This method missed its check: for six elements, differences between mean shifts were 0.32 V off, where 0.25 was allowed and predicting no change gives 0.44. That supports a large change's direction, and not its size. The other quantities are unchecked. No measured shift was compared for Be. No measured shift was compared for Ga.", "limits": "There is no silicon channel, gate metal or fixed charge, and the layer was put at the interface by hand. The potentials have no explicit long-range electrostatics. PET-MAD's energies favour large dipoles more than r²SCAN's do, so it probably exaggerates differences between layers. The slab's free faces can set its gap. The melt's height is fixed by an assumed volume for each oxide, which the added thickness mostly repeats.", "note": "This is one small glass. Its step scatters from glass to glass by 0.6 to 1.2 V, depending on the layer, so only the mean of many is a prediction. A state's shares are as the DFT code divides it among the atoms, and another division would give other shares.", "zero_of_the_shifts": "The blank only adds HfO₂ to HfO₂, which should shift nothing, yet its vacuum step lies 0.26 ± 0.05 V from that of the stack with no layer, for an unknown cause. So the zero of these shifts is unsure by about that much, and those from the blank were mostly more negative than the measured ones.", "threshold_shift_of_all_cells_V": {"mean": 0.163, "standard_error": 0.08, "cells": 128, "mean_from_the_stack_with_no_layer": 0.428}, "r2SCAN": {"vacuum_step_hafnia_less_silica_eV": -0.577, "slab_gap_eV": 4.177, "highest_filled_state_shares": {"O": 0.95, "Si": 0.0, "Hf": 0.05, "Ga": 0.0, "Be": 0.0}, "lowest_empty_state_shares": {"O": 0.53, "Si": 0.04, "Hf": 0.32, "Ga": 0.11, "Be": 0.01}, "threshold_shift_V": -1.245, "largest_force_left_eV_per_angstrom": 0.064, "dopants": {"Be": {"effective_coordination_number": 3.03, "oxygen_bond_angstrom": 1.579, "share_of_its_oxygens_on_Si": 0.71, "share_of_its_oxygens_on_Hf": 0.14}, "Ga": {"effective_coordination_number": 3.9, "oxygen_bond_angstrom": 1.855, "share_of_its_oxygens_on_Si": 0.33, "share_of_its_oxygens_on_Hf": 0.71}}, "Si_O_Si_bridges": 40, "oxygens_on_one_Si": 16, "O_O_bonds": 0}, "structure_from_the_learned_potentials": {"cell_angstrom": [10.5, 10.5, 28.0], "elements": "O O Si O O O O O O Si Si Si Si O O Si O Si O O O Si Si O O Si O O Si O O O O Si O Si Si O O Si O O O O O O O O Si O O O Si O O O O Si Si Si Si O Si Si O O O O O Si O O Hf O O Hf O Hf Hf O O O Hf Hf O O Hf O Hf O Hf O O O Hf O Hf O O O O O Hf O O O O O O O O O O O O O O O O Hf O O Hf Hf O O O Hf O O Hf Hf O O O Hf O O Hf Hf O Hf Hf Hf Ga O Ga Ga Ga O O O Ga O O O O Be Be O Ga O O", "tags": "1100100101001000111011101110101010011110011010010110010101100001001110102121212121212111222222121111122122221112111121111112112222112222122121221111111111111111111", "positions_angstrom": [[3.376, 1.98, 12.496], [4.346, 8.585, 9.788], [0.344, 5.976, 6.089], [9.718, 9.804, 5.278], [4.623, 3.438, 10.901], [4.152, 6.838, 7.776], [7.251, 0.693, 5.162], [9.832, 3.517, 12.552], [0.529, 8.757, 7.396], [6.434, 10.006, 12.701], [0.458, 9.596, 8.769], [3.5, 6.407, 6.349], [2.201, 9.506, 15.261], [6.832, 5.11, 6.639], [0.654, 3.058, 7.821], [5.507, 4.121, 6.508], [7.122, 10.422, 9.663], [0.149, 8.186, 10.794], [8.18, 5.568, 9.04], [6.113, 8.684, 7.782], [3.38, 4.506, 13.078], [5.576, 3.787, 9.631], [7.274, 6.153, 10.251], [4.323, 5.068, 5.892], [10.304, 6.673, 11.098], [2.421, 1.245, 11.451], [5.027, 7.159, 17.327], [5.189, 3.599, 8.016], [0.917, 2.117, 9.074], [5.562, 2.706, 5.636], [3.277, 1.655, 16.454], [8.28, 10.356, 7.365], [8.715, 1.374, 11.156], [6.818, 10.139, 8.049], [4.544, 0.043, 5.246], [4.29, 3.337, 12.511], [6.447, 3.61, 14.846], [5.19, 9.103, 12.242], [9.59, 9.143, 9.853], [5.759, 1.071, 5.799], [3.595, 9.379, 7.396], [2.992, 7.703, 11.977], [6.772, 2.643, 9.827], [9.48, 6.137, 7.019], [1.471, 3.235, 14.562], [8.721, 3.647, 7.369], [3.735, 7.748, 5.387], [1.373, 8.714, 9.811], [0.486, 8.895, 5.762], [10.401, 2.812, 10.097], [7.221, 7.737, 10.163], [1.92, 6.02, 6.567], [4.563, 8.34, 8.2], [7.844, 5.647, 11.673], [1.916, 9.595, 5.318], [5.887, 5.35, 9.912], [0.292, 7.362, 5.193], [3.853, 8.889, 11.316], [7.2, 1.329, 10.634], [8.717, 0.44, 5.894], [3.476, 9.358, 5.768], [0.119, 4.393, 5.61], [10.071, 3.192, 6.605], [9.995, 2.284, 11.563], [9.642, 1.796, 5.892], [0.574, 0.648, 8.392], [2.961, 10.252, 11.31], [2.287, 1.884, 9.924], [5.563, 3.152, 13.556], [8.234, 5.179, 7.506], [0.314, 8.813, 12.309], [5.866, 0.78, 7.395], [6.559, 5.924, 21.311], [9.314, 6.668, 14.348], [4.81, 7.038, 21.02], [4.812, 5.127, 17.662], [6.558, 4.552, 22.783], [1.516, 5.298, 18.371], [1.312, 3.261, 22.411], [6.468, 0.971, 19.103], [3.061, 4.552, 22.782], [8.342, 1.052, 17.54], [8.31, 8.511, 22.407], [10.134, 7.645, 16.138], [1.313, 9.766, 20.825], [6.741, 4.899, 18.62], [6.989, 2.64, 18.011], [10.262, 0.549, 19.166], [3.059, 5.924, 21.309], [3.06, 9.802, 22.783], [10.06, 0.678, 21.307], [10.06, 4.554, 22.784], [3.06, 2.111, 22.838], [6.56, 7.361, 22.836], [1.267, 9.502, 18.704], [1.312, 4.516, 20.827], [9.518, 5.491, 12.684], [7.288, 9.518, 16.697], [8.58, 6.381, 16.81], [5.015, 3.016, 18.108], [10.126, 5.756, 19.186], [8.308, 4.516, 20.828], [8.31, 3.26, 22.411], [10.17, 1.519, 15.966], [10.06, 2.113, 22.835], [3.059, 7.36, 22.834], [4.81, 1.789, 21.021], [10.06, 7.364, 22.835], [1.008, 6.59, 17.024], [2.704, 0.607, 19.159], [8.847, 3.507, 18.06], [8.308, 9.766, 20.823], [1.731, 0.186, 14.29], [9.816, 8.713, 18.004], [3.32, 5.732, 19.14], [2.736, 8.306, 19.09], [8.31, 7.04, 21.02], [1.598, 9.684, 16.765], [3.051, 4.766, 16.767], [4.718, 8.292, 19.0], [1.186, 3.374, 17.717], [4.784, 9.772, 17.642], [8.228, 0.498, 15.535], [6.56, 0.675, 21.311], [1.064, 5.673, 13.278], [9.338, 9.3, 15.055], [10.059, 9.804, 22.777], [1.311, 8.511, 22.407], [4.81, 9.762, 20.826], [1.312, 1.792, 21.02], [8.069, 9.658, 18.607], [5.56, 8.696, 15.861], [4.811, 4.514, 20.825], [6.561, 2.111, 22.837], [6.561, 9.802, 22.782], [4.811, 8.508, 22.41], [6.931, 2.313, 15.829], [8.31, 1.792, 21.02], [3.06, 0.675, 21.311], [10.189, 2.054, 17.84], [1.31, 7.041, 21.019], [4.206, 1.13, 18.054], [10.059, 5.926, 21.311], [4.811, 3.26, 22.409], [9.458, 9.645, 13.236], [6.588, 10.21, 14.307], [0.579, 1.582, 14.298], [7.669, 6.124, 15.176], [1.687, 7.376, 13.138], [3.766, 9.15, 15.14], [5.762, 4.607, 15.933], [7.765, 4.46, 14.37], [8.528, 5.364, 18.391], [9.346, 0.956, 13.68], [6.382, 7.302, 14.843], [0.848, 1.41, 12.051], [6.74, 8.355, 19.174], [1.977, 4.459, 13.603], [7.928, 9.012, 10.477], [6.274, 0.929, 11.893], [2.393, 3.191, 16.166], [1.379, 8.118, 14.781], [7.902, 9.375, 12.138]]}, "structure_after_r2SCAN": {"cell_angstrom": [10.5, 10.5, 28.0], "elements": "O O Si O O O O O O Si Si Si Si O O Si O Si O O O Si Si O O Si O O Si O O O O Si O Si Si O O Si O O O O O O O O Si O O O Si O O O O Si Si Si Si O Si Si O O O O O Si O O Hf O O Hf O Hf Hf O O O Hf Hf O O Hf O Hf O Hf O O O Hf O Hf O O O O O Hf O O O O O O O O O O O O O O O O Hf O O Hf Hf O O O Hf O O Hf Hf O O O Hf O O Hf Hf O Hf Hf Hf Ga O Ga Ga Ga O O O Ga O O O O Be Be O Ga O O", "tags": "1100100101001000111011101110101010011110011010010110010101100001001110102121212121212111222222121111122122221112111121111112112222112222122121221111111111111111111", "positions_angstrom": [[3.384, 2.027, 12.439], [4.327, 8.588, 9.774], [0.344, 5.976, 6.089], [9.718, 9.804, 5.278], [4.563, 3.492, 10.805], [4.152, 6.838, 7.776], [7.251, 0.693, 5.162], [9.778, 3.541, 12.502], [0.529, 8.757, 7.396], [6.41, 10.083, 12.602], [0.458, 9.596, 8.769], [3.5, 6.407, 6.349], [2.151, 9.626, 15.104], [6.832, 5.11, 6.639], [0.654, 3.058, 7.821], [5.507, 4.121, 6.508], [7.1, 10.458, 9.64], [0.108, 8.166, 10.74], [8.177, 5.565, 9.037], [6.113, 8.684, 7.782], [3.304, 4.582, 12.94], [5.57, 3.845, 9.601], [7.254, 6.196, 10.212], [4.323, 5.068, 5.892], [10.222, 6.666, 11.031], [2.422, 1.276, 11.41], [4.976, 7.319, 17.134], [5.189, 3.599, 8.016], [0.923, 2.125, 9.067], [5.562, 2.706, 5.636], [3.266, 1.778, 16.245], [8.28, 10.356, 7.365], [8.734, 1.397, 11.007], [6.818, 10.139, 8.049], [4.544, 0.043, 5.246], [4.239, 3.421, 12.409], [6.438, 3.778, 14.669], [5.174, 9.17, 12.172], [9.577, 9.165, 9.808], [5.759, 1.071, 5.799], [3.595, 9.379, 7.396], [2.977, 7.732, 11.962], [6.789, 2.734, 9.808], [9.48, 6.137, 7.019], [1.421, 3.317, 14.408], [8.721, 3.647, 7.369], [3.735, 7.748, 5.387], [1.358, 8.683, 9.788], [0.486, 8.895, 5.762], [10.439, 2.879, 10.078], [7.231, 7.776, 10.106], [1.92, 6.02, 6.567], [4.563, 8.34, 8.2], [7.773, 5.687, 11.644], [1.916, 9.595, 5.318], [5.86, 5.415, 9.852], [0.292, 7.362, 5.193], [3.824, 8.914, 11.289], [7.202, 1.39, 10.56], [8.717, 0.44, 5.894], [3.476, 9.358, 5.768], [0.119, 4.393, 5.61], [10.071, 3.192, 6.605], [9.971, 2.316, 11.509], [9.642, 1.796, 5.892], [0.574, 0.648, 8.392], [2.935, 10.277, 11.267], [2.312, 1.898, 9.878], [5.557, 3.313, 13.392], [8.234, 5.179, 7.506], [0.274, 8.818, 12.238], [5.866, 0.78, 7.395], [6.464, 6.136, 21.087], [9.237, 6.843, 14.207], [4.715, 7.249, 20.796], [4.723, 5.289, 17.465], [6.463, 4.763, 22.559], [1.433, 5.435, 18.185], [1.217, 3.472, 22.187], [6.353, 1.156, 18.884], [2.966, 4.763, 22.558], [8.258, 1.224, 17.362], [8.216, 8.722, 22.183], [10.046, 7.78, 16.012], [1.218, 9.977, 20.6], [6.643, 5.062, 18.432], [6.909, 2.826, 17.804], [10.181, 0.73, 18.958], [2.964, 6.136, 21.085], [2.965, 10.013, 22.559], [9.965, 0.889, 21.083], [9.965, 4.765, 22.56], [2.965, 2.322, 22.614], [6.465, 7.572, 22.612], [1.198, 9.681, 18.518], [1.217, 4.727, 20.603], [9.435, 5.523, 12.662], [7.223, 9.67, 16.529], [8.476, 6.545, 16.655], [4.941, 3.195, 17.866], [10.043, 5.92, 18.976], [8.213, 4.727, 20.604], [8.216, 3.472, 22.187], [10.091, 1.671, 15.776], [9.965, 2.324, 22.611], [2.964, 7.572, 22.61], [4.715, 2.001, 20.797], [9.965, 7.575, 22.611], [0.949, 6.737, 16.859], [2.627, 0.808, 18.944], [8.768, 3.686, 17.844], [8.214, 9.977, 20.599], [1.664, 0.275, 14.113], [9.746, 8.875, 17.835], [3.238, 5.918, 18.911], [2.662, 8.492, 18.92], [8.215, 7.252, 20.796], [1.569, 9.869, 16.598], [2.991, 4.901, 16.547], [4.636, 8.456, 18.797], [1.12, 3.509, 17.52], [4.719, 9.932, 17.44], [8.158, 0.644, 15.372], [6.465, 0.886, 21.086], [0.988, 5.737, 13.225], [9.294, 9.445, 14.956], [9.964, 10.015, 22.553], [1.216, 8.722, 22.183], [4.715, 9.974, 20.602], [1.217, 2.004, 20.796], [7.994, 9.816, 18.424], [5.501, 8.84, 15.683], [4.716, 4.725, 20.601], [6.466, 2.322, 22.613], [6.466, 10.013, 22.558], [4.716, 8.72, 22.185], [6.894, 2.481, 15.635], [8.215, 2.003, 20.795], [2.965, 0.886, 21.087], [10.097, 2.223, 17.634], [1.215, 7.252, 20.794], [4.162, 1.284, 17.876], [9.964, 6.137, 21.087], [4.716, 3.471, 22.185], [9.443, 9.698, 13.142], [6.524, 10.347, 14.193], [0.532, 1.677, 14.144], [7.573, 6.291, 15.023], [1.643, 7.423, 13.092], [3.709, 9.269, 14.947], [5.763, 4.805, 15.733], [7.782, 4.613, 14.22], [8.432, 5.521, 18.227], [9.304, 1.028, 13.501], [6.312, 7.468, 14.621], [0.842, 1.458, 11.972], [6.659, 8.52, 18.994], [1.909, 4.526, 13.479], [7.923, 9.052, 10.443], [6.27, 1.015, 11.815], [2.352, 3.298, 16.0], [1.317, 8.232, 14.688], [7.87, 9.435, 12.068]]}, "run_times": ["melt and quench of 2 cells with the learned potential PET-MAD, 64 runs (163 atoms): 2,956 to 6,486 s each on 4 vCPUs (AMD EPYC).", "r²SCAN relaxation, 128 runs (163 atoms): 114 to 1,093 s each on 16 vCPUs (AMD EPYC, Intel Xeon).", "HSE06 single point, 4 runs (163 atoms): 380 to 1,127 s each on 16 vCPUs (AMD EPYC, Intel Xeon)."]}